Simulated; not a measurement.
{"material": "amorphous La₀.₇Sr₀.₃O₁.₃₅ on 4H-SiC", "family": "amorphous insulators on GaN and silicon carbide", "design": {"channel": "4H-SiC", "host": "La", "guest": "Sr", "share": 0.3, "nitrogen": 0}, "what": "one periodic stack of amorphous La₀.₇Sr₀.₃O₁.₃₅ and 4H-SiC(0001), with two interfaces", "formula": "La26Sr11C120H24O62Si120", "method": "Quenched from the melt with the learned potential PET-MAD, and partly relaxed in r²SCAN with the channel's inner planes held. The barriers use this stack's line-up, HSE06 edges for the channel, and dielectric-dependent PBE0 edges for the vibrating glass. The channel is two mirrored halves, whose backs are capped with hydrogen and face each other across a gap.", "check_against_measurements": {"summary": "Barriers for holes were compared with 18 photoemission values from three groups, mostly of simple oxides on GaN. A change of insulator within one group's values was 0.63 eV off, against 1.03 eV for predicting no change, but among the metal oxides alone it was hardly better than predicting no change. Barriers for electrons failed the same check (1.6 eV off, no better than no change), and oxynitrides, the interface's own dipole and the other properties are unchecked.", "properties": {"barrier for holes": {"bar": "missed, with an error in a change of 0.63 eV, where 0.5 was allowed and predicting no change gives 1.03", "least_change_taken_as_resolved": "0.65 eV"}}, "failed": {"barrier for electrons": "an error in a change of 1.63 eV, against a bar of 0.50 and 1.60 for predicting no change"}}, "known_limit": "Against 12 measured cases on GaN and SiC, ten of this method's conduction edges were within about 0.8 eV, as often high as low. MgO's was about 3 eV too low, and that of an oxide of Al and Ti 1.5 eV too high. So a change in the barrier for electrons between insulators was no better than predicting none.", "caveats": ["By our own rule, a cell is partly crystallised if its cations' strongest Bragg peak is over half a perfect crystal's. Glassy ones have 0.15 to 0.4 of it, and some lie between.", "The hybrid's gaps of these glasses can miss those of real films by about 2 eV either way. Silica's is 9.9 eV against a measured 8.9 (Afanas'ev and Stesmans, 2000), and MgO's barriers on GaN are 2.3 eV for holes and 0.1 for electrons, against a measured 1.2 and 2.8 (Supardan and colleagues, 2019)."], "quench_ps": 13.8, "partly_crystallised": false, "strongest_bragg_peak_of_the_cations": 0.315, "barriers_ev": {"electrons": -0.134, "holes": 1.758}, "r2scan_gap_at_one_k_point_ev": 1.534, "largest_force_left_ev_angstrom": 0.058, "structure_from_learned_potential": {"lattice_angstrom": [[9.228, 5.328, 0.0], [-9.228, 5.328, 0.0], [0.0, 0.0, 49.022]], "sites_fractional": [["Si", 0.0036, 0.5028, 0.5619], ["Si", 0.1739, 0.8342, 0.5579], ["Si", 0.009, 0.9961, 0.5602], ["Si", 0.1688, 0.3321, 0.56], ["Si", 0.3354, 0.6673, 0.5594], ["Si", 0.3335, 0.1652, 0.5526], ["Si", 0.5001, 0.5006, 0.56], ["Si", 0.6694, 0.8368, 0.5613], ["Si", 0.5033, 0.0086, 0.5595], ["Si", 0.6663, 0.335, 0.5592], ["Si", 0.8388, 0.6692, 0.5589], ["Si", 0.8336, 0.1708, 0.5609], ["C", 0.1683, 0.6649, 0.5463], ["C", 0.3365, 0.0004, 0.5444], ["C", 0.1663, 0.1666, 0.5453], ["C", 0.3347, 0.4996, 0.5466], ["C", 0.5029, 0.8378, 0.5474], ["C", 0.5014, 0.3361, 0.5454], ["C", 0.6679, 0.6682, 0.5474], ["C", 0.8387, 0.0021, 0.5484], ["C", 0.6692, 0.1704, 0.546], ["C", 0.8359, 0.5002, 0.547], ["C", 0.005, 0.8325, 0.5454], ["C", 0.0027, 0.3356, 0.5477], ["Si", 0.1662, 0.6654, 0.5079], ["Si", 0.3339, 0.9997, 0.5065], ["Si", 0.1658, 0.1666, 0.5071], ["Si", 0.3334, 0.5, 0.508], ["Si", 0.5008, 0.8343, 0.5084], ["Si", 0.5004, 0.3342, 0.507], ["Si", 0.6665, 0.6672, 0.5084], ["Si", 0.8341, 0.0003, 0.5089], ["Si", 0.6675, 0.1673, 0.5079], ["Si", 0.8344, 0.4999, 0.5083], ["Si", 0.0004, 0.833, 0.5075], ["Si", 0.0004, 0.3341, 0.5086], ["C", 0.1667, 0.5, 0.4949], ["C", 0.3333, 0.8333, 0.4949], ["C", 0.1667, 1.0, 0.4949], ["C", 0.3333, 0.3333, 0.4949], ["C", 0.5, 0.6667, 0.4949], ["C", 0.5, 0.1667, 0.4949], ["C", 0.6667, 0.5, 0.4949], ["C", 0.8333, 0.8333, 0.4949], ["C", 0.6667, 1.0, 0.4949], ["C", 0.8333, 0.3333, 0.4949], ["C", 0.0, 0.6667, 0.4949], ["C", 0.0, 0.1667, 0.4949], ["Si", 0.1667, 0.5, 0.4563], ["Si", 0.3333, 0.8333, 0.4563], ["Si", 0.1667, 1.0, 0.4563], ["Si", 0.3333, 0.3333, 0.4563], ["Si", 0.5, 0.6667, 0.4563], ["Si", 0.5, 0.1667, 0.4563], ["Si", 0.6667, 0.5, 0.4563], ["Si", 0.8333, 0.8333, 0.4563], ["Si", 0.6667, 1.0, 0.4563], ["Si", 0.8333, 0.3333, 0.4563], ["Si", 0.0, 0.6667, 0.4563], ["Si", 0.0, 0.1667, 0.4563], ["C", 0.1667, 0.6667, 0.4434], ["C", 0.3333, 0.0, 0.4434], ["C", 0.1667, 0.1667, 0.4434], ["C", 0.3333, 0.5, 0.4434], ["C", 0.5, 0.8333, 0.4434], ["C", 0.5, 0.3333, 0.4434], ["C", 0.6667, 0.6667, 0.4434], ["C", 0.8333, 0.0, 0.4434], ["C", 0.6667, 0.1667, 0.4434], ["C", 0.8333, 0.5, 0.4434], ["C", 0.0, 0.8333, 0.4434], ["C", 0.0, 0.3333, 0.4434], ["Si", 0.1667, 0.6667, 0.4049], ["Si", 0.3333, 0.0, 0.4049], ["Si", 0.1667, 0.1667, 0.4049], ["Si", 0.3333, 0.5, 0.4049], ["Si", 0.5, 0.8333, 0.4049], ["Si", 0.5, 0.3333, 0.4049], ["Si", 0.6667, 0.6667, 0.4049], ["Si", 0.8333, 0.0, 0.4049], ["Si", 0.6667, 0.1667, 0.4049], ["Si", 0.8333, 0.5, 0.4049], ["Si", 0.0, 0.8333, 0.4049], ["Si", 0.0, 0.3333, 0.4049], ["C", 1.0, 0.5, 0.3922], ["C", 0.1667, 0.8333, 0.3922], ["C", 0.0, 0.0, 0.3922], ["C", 0.1667, 0.3333, 0.3922], ["C", 0.3333, 0.6667, 0.3922], ["C", 0.3333, 0.1667, 0.3922], ["C", 0.5, 0.5, 0.3922], ["C", 0.6667, 0.8333, 0.3922], ["C", 0.5, 1.0, 0.3922], ["C", 0.6667, 0.3333, 0.3922], ["C", 0.8333, 0.6667, 0.3922], ["C", 0.8333, 0.1667, 0.3922], ["Si", 1.0, 0.5, 0.3536], ["Si", 0.1667, 0.8333, 0.3536], ["Si", 0.0, 0.0, 0.3536], ["Si", 0.1667, 0.3333, 0.3536], ["Si", 0.3333, 0.6667, 0.3536], ["Si", 0.3333, 0.1667, 0.3536], ["Si", 0.5, 0.5, 0.3536], ["Si", 0.6667, 0.8333, 0.3536], ["Si", 0.5, 1.0, 0.3536], ["Si", 0.6667, 0.3333, 0.3536], ["Si", 0.8333, 0.6667, 0.3536], ["Si", 0.8333, 0.1667, 0.3536], ["C", 0.1667, 0.6667, 0.3407], ["C", 0.3333, 0.0, 0.3407], ["C", 0.1667, 0.1667, 0.3407], ["C", 0.3333, 0.5, 0.3407], ["C", 0.5, 0.8333, 0.3407], ["C", 0.5, 0.3333, 0.3407], ["C", 0.6667, 0.6667, 0.3407], ["C", 0.8333, 0.0, 0.3407], ["C", 0.6667, 0.1667, 0.3407], ["C", 0.8333, 0.5, 0.3407], ["C", 0.0, 0.8333, 0.3407], ["C", 0.0, 0.3333, 0.3407], ["H", 0.1667, 0.6667, 0.3189], ["H", 0.3333, 0.0, 0.3189], ["H", 0.1667, 0.1667, 0.3189], ["H", 0.3333, 0.5, 0.3189], ["H", 0.5, 0.8333, 0.3189], ["H", 0.5, 0.3333, 0.3189], ["H", 0.6667, 0.6667, 0.3189], ["H", 0.8333, 0.0, 0.3189], ["H", 0.6667, 0.1667, 0.3189], ["H", 0.8333, 0.5, 0.3189], ["H", 0.0, 0.8333, 0.3189], ["H", 0.0, 0.3333, 0.3189], ["Si", 0.9998, 0.5036, 0.9993], ["Si", 0.1637, 0.8317, 0.0006], ["Si", 0.9977, 0.9981, 0.998], ["Si", 0.1664, 0.3372, 0.9973], ["Si", 0.3323, 0.6728, 0.9995], ["Si", 0.3373, 0.1675, 0.9991], ["Si", 0.5002, 0.5014, 0.9992], ["Si", 0.6626, 0.8301, 0.9998], ["Si", 0.501, 0.9996, 0.0057], ["Si", 0.6673, 0.3311, 0.9992], ["Si", 0.831, 0.6662, 0.9978], ["Si", 0.8284, 0.1589, 0.9994], ["C", 0.1652, 0.667, 0.0134], ["C", 0.3318, 0.9994, 0.0134], ["C", 0.1675, 0.1683, 0.0107], ["C", 0.3322, 0.5025, 0.0116], ["C", 0.4997, 0.8323, 0.0142], ["C", 0.5012, 0.3339, 0.0124], ["C", 0.6663, 0.666, 0.0126], ["C", 0.8317, 0.9966, 0.0126], ["C", 0.668, 0.1674, 0.0137], ["C", 0.832, 0.5003, 0.0121], ["C", 0.9975, 0.8326, 0.0122], ["C", 0.9973, 0.3319, 0.0113], ["Si", 0.166, 0.6662, 0.0514], ["Si", 0.3329, 0.0, 0.0519], ["Si", 0.1667, 0.1673, 0.0503], ["Si", 0.3327, 0.5001, 0.0506], ["Si", 0.5, 0.8327, 0.0522], ["Si", 0.5003, 0.3339, 0.0509], ["Si", 0.6671, 0.6665, 0.0509], ["Si", 0.8335, 0.9993, 0.051], ["Si", 0.6674, 0.1672, 0.052], ["Si", 0.833, 0.5005, 0.0508], ["Si", 0.9988, 0.8329, 0.0508], ["Si", 0.9998, 0.3331, 0.0505], ["C", 0.1667, 0.5, 0.0641], ["C", 0.3333, 0.8333, 0.0641], ["C", 0.1667, 1.0, 0.0641], ["C", 0.3333, 0.3333, 0.0641], ["C", 0.5, 0.6667, 0.0641], ["C", 0.5, 0.1667, 0.0641], ["C", 0.6667, 0.5, 0.0641], ["C", 0.8333, 0.8333, 0.0641], ["C", 0.6667, 1.0, 0.0641], ["C", 0.8333, 0.3333, 0.0641], ["C", 0.0, 0.6667, 0.0641], ["C", 0.0, 0.1667, 0.0641], ["Si", 0.1667, 0.5, 0.1027], ["Si", 0.3333, 0.8333, 0.1027], ["Si", 0.1667, 1.0, 0.1027], ["Si", 0.3333, 0.3333, 0.1027], ["Si", 0.5, 0.6667, 0.1027], ["Si", 0.5, 0.1667, 0.1027], ["Si", 0.6667, 0.5, 0.1027], ["Si", 0.8333, 0.8333, 0.1027], ["Si", 0.6667, 1.0, 0.1027], ["Si", 0.8333, 0.3333, 0.1027], ["Si", 0.0, 0.6667, 0.1027], ["Si", 0.0, 0.1667, 0.1027], ["C", 0.1667, 0.6667, 0.1156], ["C", 0.3333, 0.0, 0.1156], ["C", 0.1667, 0.1667, 0.1156], ["C", 0.3333, 0.5, 0.1156], ["C", 0.5, 0.8333, 0.1156], ["C", 0.5, 0.3333, 0.1156], ["C", 0.6667, 0.6667, 0.1156], ["C", 0.8333, 0.0, 0.1156], ["C", 0.6667, 0.1667, 0.1156], ["C", 0.8333, 0.5, 0.1156], ["C", 0.0, 0.8333, 0.1156], ["C", 0.0, 0.3333, 0.1156], ["Si", 0.1667, 0.6667, 0.1541], ["Si", 0.3333, 0.0, 0.1541], ["Si", 0.1667, 0.1667, 0.1541], ["Si", 0.3333, 0.5, 0.1541], ["Si", 0.5, 0.8333, 0.1541], ["Si", 0.5, 0.3333, 0.1541], ["Si", 0.6667, 0.6667, 0.1541], ["Si", 0.8333, 0.0, 0.1541], ["Si", 0.6667, 0.1667, 0.1541], ["Si", 0.8333, 0.5, 0.1541], ["Si", 0.0, 0.8333, 0.1541], ["Si", 0.0, 0.3333, 0.1541], ["C", 1.0, 0.5, 0.1668], ["C", 0.1667, 0.8333, 0.1668], ["C", 0.0, 0.0, 0.1668], ["C", 0.1667, 0.3333, 0.1668], ["C", 0.3333, 0.6667, 0.1668], ["C", 0.3333, 0.1667, 0.1668], ["C", 0.5, 0.5, 0.1668], ["C", 0.6667, 0.8333, 0.1668], ["C", 0.5, 1.0, 0.1668], ["C", 0.6667, 0.3333, 0.1668], ["C", 0.8333, 0.6667, 0.1668], ["C", 0.8333, 0.1667, 0.1668], ["Si", 1.0, 0.5, 0.2054], ["Si", 0.1667, 0.8333, 0.2054], ["Si", 0.0, 0.0, 0.2054], ["Si", 0.1667, 0.3333, 0.2054], ["Si", 0.3333, 0.6667, 0.2054], ["Si", 0.3333, 0.1667, 0.2054], ["Si", 0.5, 0.5, 0.2054], ["Si", 0.6667, 0.8333, 0.2054], ["Si", 0.5, 1.0, 0.2054], ["Si", 0.6667, 0.3333, 0.2054], ["Si", 0.8333, 0.6667, 0.2054], ["Si", 0.8333, 0.1667, 0.2054], ["C", 0.1667, 0.6667, 0.2183], ["C", 0.3333, 0.0, 0.2183], ["C", 0.1667, 0.1667, 0.2183], ["C", 0.3333, 0.5, 0.2183], ["C", 0.5, 0.8333, 0.2183], ["C", 0.5, 0.3333, 0.2183], ["C", 0.6667, 0.6667, 0.2183], ["C", 0.8333, 0.0, 0.2183], ["C", 0.6667, 0.1667, 0.2183], ["C", 0.8333, 0.5, 0.2183], ["C", 0.0, 0.8333, 0.2183], ["C", 0.0, 0.3333, 0.2183], ["H", 0.1667, 0.6667, 0.2401], ["H", 0.3333, 0.0, 0.2401], ["H", 0.1667, 0.1667, 0.2401], ["H", 0.3333, 0.5, 0.2401], ["H", 0.5, 0.8333, 0.2401], ["H", 0.5, 0.3333, 0.2401], ["H", 0.6667, 0.6667, 0.2401], ["H", 0.8333, 0.0, 0.2401], ["H", 0.6667, 0.1667, 0.2401], ["H", 0.8333, 0.5, 0.2401], ["H", 0.0, 0.8333, 0.2401], ["H", 0.0, 0.3333, 0.2401], ["La", 0.3943, 0.9809, 0.9446], ["Sr", 0.9945, 0.9313, 0.8732], ["O", 0.6705, 0.3789, 0.7784], ["Sr", 0.1039, 0.8185, 0.7423], ["La", 0.5488, 0.1632, 0.6929], ["O", 0.4629, 0.3333, 0.7165], ["La", 0.3847, 0.5848, 0.9326], ["O", 0.541, 0.7679, 0.725], ["Sr", 0.4173, 0.1909, 0.7587], ["La", 0.1103, 0.5307, 0.8099], ["O", 0.5507, 0.7663, 0.905], ["O", 0.93, 0.0791, 0.7092], ["O", 0.4941, 0.4849, 0.5935], ["O", 0.6658, 0.8364, 0.5949], ["O", 0.932, 0.1115, 0.9077], ["O", 0.3638, 0.9497, 0.7245], ["O", 0.5439, 0.959, 0.67], ["La", 0.8452, 0.3942, 0.7485], ["O", 0.6626, 0.635, 0.6916], ["La", 0.6999, 0.8755, 0.6873], ["O", 0.8993, 0.482, 0.8266], ["O", 0.6236, 0.656, 0.7853], ["O", 0.2928, 0.734, 0.8313], ["O", 0.2351, 0.235, 0.6488], ["La", 0.2748, 0.7357, 0.6916], ["O", 0.866, 0.8917, 0.6525], ["O", 0.5346, 0.2964, 0.6501], ["O", 0.5043, 0.0423, 0.9032], ["O", 0.8287, 0.763, 0.8354], ["La", 0.0402, 0.7054, 0.93], ["Sr", 0.1856, 0.1651, 0.9352], ["O", 0.8598, 0.7264, 0.9048], ["O", 0.851, 0.6796, 0.5917], ["O", 0.635, 0.9843, 0.8485], ["O", 0.9801, 0.3185, 0.6471], ["O", 0.8245, 0.1813, 0.5938], ["O", 0.8095, 0.1412, 0.9665], ["La", 0.0529, 0.7709, 0.6243], ["La", 0.6566, 0.8294, 0.8205], ["O", 0.2339, 0.7213, 0.6444], ["La", 0.4717, 0.8592, 0.6232], ["O", 0.7877, 0.3456, 0.6868], ["La", 0.4241, 0.436, 0.6768], ["La", 0.9993, 0.3293, 0.693], ["O", 0.6692, 0.3162, 0.9663], ["O", 0.0416, 0.993, 0.5924], ["Sr", 0.088, 0.033, 0.6806], ["Sr", 0.9705, 0.1071, 0.7627], ["O", 0.234, 0.6691, 0.9088], ["La", 0.405, 0.8249, 0.8775], ["La", 0.7899, 0.3465, 0.6276], ["O", 0.0071, 0.5096, 0.5956], ["La", 0.5955, 0.5874, 0.7406], ["O", 0.6416, 0.8208, 0.9672], ["La", 0.3882, 0.246, 0.6127], ["La", 0.6458, 0.4578, 0.9348], ["La", 0.6861, 0.6668, 0.6245], ["Sr", 0.6742, 0.2091, 0.8156], ["La", 0.9454, 0.3207, 0.9383], ["O", 0.2387, 0.4903, 0.6825], ["O", 0.989, 0.9937, 0.965], ["O", 0.8316, 0.632, 0.7421], ["O", 0.2034, 0.961, 0.9147], ["O", 0.3395, 0.7017, 0.9671], ["O", 0.6259, 0.2874, 0.8575], ["O", 0.6443, 0.3344, 0.592], ["O", 0.1718, 0.8388, 0.9677], ["O", 0.4982, 0.0286, 0.5922], ["La", 0.8175, 0.6163, 0.7974], ["O", 0.352, 0.1566, 0.9662], ["O", 0.0482, 0.5576, 0.7149], ["Sr", 0.4001, 0.1804, 0.8797], ["O", 0.6697, 0.164, 0.7337], ["O", 0.337, 0.6623, 0.5924], ["O", 0.1644, 0.3471, 0.9636], ["O", 0.1567, 0.0297, 0.7711], ["Sr", 0.7988, 0.5297, 0.8679], ["Sr", 0.7359, 0.1674, 0.883], ["O", 0.4824, 0.6475, 0.6458], ["O", 0.7386, 0.9923, 0.7858], ["O", 0.2135, 0.0149, 0.849], ["O", 0.1753, 0.3184, 0.5931], ["O", 0.0048, 0.5161, 0.9661], ["O", 0.8273, 0.6641, 0.9643], ["O", 0.9928, 0.3436, 0.7743], ["O", 0.8418, 0.4216, 0.9099], ["La", 0.7924, 0.8856, 0.9319], ["O", 0.8481, 0.5779, 0.6433], ["Sr", 0.9602, 0.1088, 0.6211], ["La", 0.2078, 0.4937, 0.6277], ["La", 0.8665, 0.6008, 0.6904], ["O", 0.0926, 0.8147, 0.6862], ["O", 0.203, 0.8454, 0.5902], ["O", 0.4253, 0.3739, 0.9122], ["La", 0.2328, 0.9215, 0.8106], ["La", 0.5448, 0.945, 0.755], ["O", 0.4549, 0.0349, 0.7894], ["O", 0.0697, 0.6931, 0.7858], ["O", 0.5029, 0.5032, 0.9661]]}, "structure_after_r2scan": {"lattice_angstrom": [[9.228, 5.328, 0.0], [-9.228, 5.328, 0.0], [0.0, 0.0, 49.022]], "sites_fractional": [["Si", 0.0019, 0.5016, 0.5617], ["Si", 0.1721, 0.834, 0.5586], ["Si", 0.0104, 0.997, 0.5601], ["Si", 0.1672, 0.3328, 0.5595], ["Si", 0.3339, 0.666, 0.5595], ["Si", 0.3331, 0.1662, 0.5483], ["Si", 0.4963, 0.499, 0.5601], ["Si", 0.6691, 0.8364, 0.5615], ["Si", 0.504, 0.0103, 0.56], ["Si", 0.6668, 0.3355, 0.5588], ["Si", 0.8387, 0.6698, 0.5589], ["Si", 0.8327, 0.1703, 0.5606], ["C", 0.1676, 0.6656, 0.5466], ["C", 0.3358, 0.0007, 0.5448], ["C", 0.1667, 0.1676, 0.545], ["C", 0.3333, 0.4996, 0.5463], ["C", 0.5022, 0.838, 0.5479], ["C", 0.5003, 0.3356, 0.5454], ["C", 0.6665, 0.667, 0.5478], ["C", 0.8389, 0.002, 0.5486], ["C", 0.6688, 0.1704, 0.5459], ["C", 0.8354, 0.5009, 0.5469], ["C", 0.0047, 0.833, 0.5455], ["C", 0.0013, 0.335, 0.5474], ["Si", 0.1657, 0.6653, 0.5082], ["Si", 0.3337, 0.9987, 0.5063], ["Si", 0.1651, 0.1667, 0.5065], ["Si", 0.3332, 0.5004, 0.508], ["Si", 0.501, 0.8345, 0.5087], ["Si", 0.501, 0.3349, 0.5065], ["Si", 0.6661, 0.6671, 0.5086], ["Si", 0.834, 0.9998, 0.509], ["Si", 0.6677, 0.1672, 0.5079], ["Si", 0.8347, 0.4999, 0.5083], ["Si", 0.0002, 0.8326, 0.5077], ["Si", 0.0002, 0.3344, 0.5086], ["C", 0.1667, 0.5, 0.4949], ["C", 0.3333, 0.8333, 0.4949], ["C", 0.1667, 1.0, 0.4949], ["C", 0.3333, 0.3333, 0.4949], ["C", 0.5, 0.6667, 0.4949], ["C", 0.5, 0.1667, 0.4949], ["C", 0.6667, 0.5, 0.4949], ["C", 0.8333, 0.8333, 0.4949], ["C", 0.6667, 1.0, 0.4949], ["C", 0.8333, 0.3333, 0.4949], ["C", 0.0, 0.6667, 0.4949], ["C", 0.0, 0.1667, 0.4949], ["Si", 0.1667, 0.5, 0.4563], ["Si", 0.3333, 0.8333, 0.4563], ["Si", 0.1667, 1.0, 0.4563], ["Si", 0.3333, 0.3333, 0.4563], ["Si", 0.5, 0.6667, 0.4563], ["Si", 0.5, 0.1667, 0.4563], ["Si", 0.6667, 0.5, 0.4563], ["Si", 0.8333, 0.8333, 0.4563], ["Si", 0.6667, 1.0, 0.4563], ["Si", 0.8333, 0.3333, 0.4563], ["Si", 0.0, 0.6667, 0.4563], ["Si", 0.0, 0.1667, 0.4563], ["C", 0.1667, 0.6667, 0.4434], ["C", 0.3333, 0.0, 0.4434], ["C", 0.1667, 0.1667, 0.4434], ["C", 0.3333, 0.5, 0.4434], ["C", 0.5, 0.8333, 0.4434], ["C", 0.5, 0.3333, 0.4434], ["C", 0.6667, 0.6667, 0.4434], ["C", 0.8333, 0.0, 0.4434], ["C", 0.6667, 0.1667, 0.4434], ["C", 0.8333, 0.5, 0.4434], ["C", 0.0, 0.8333, 0.4434], ["C", 0.0, 0.3333, 0.4434], ["Si", 0.1667, 0.6667, 0.4049], ["Si", 0.3333, 0.0, 0.4049], ["Si", 0.1667, 0.1667, 0.4049], ["Si", 0.3333, 0.5, 0.4049], ["Si", 0.5, 0.8333, 0.4049], ["Si", 0.5, 0.3333, 0.4049], ["Si", 0.6667, 0.6667, 0.4049], ["Si", 0.8333, 0.0, 0.4049], ["Si", 0.6667, 0.1667, 0.4049], ["Si", 0.8333, 0.5, 0.4049], ["Si", 0.0, 0.8333, 0.4049], ["Si", 0.0, 0.3333, 0.4049], ["C", 1.0, 0.5, 0.3922], ["C", 0.1667, 0.8333, 0.3922], ["C", 0.0, 0.0, 0.3922], ["C", 0.1667, 0.3333, 0.3922], ["C", 0.3333, 0.6667, 0.3922], ["C", 0.3333, 0.1667, 0.3922], ["C", 0.5, 0.5, 0.3922], ["C", 0.6667, 0.8333, 0.3922], ["C", 0.5, 1.0, 0.3922], ["C", 0.6667, 0.3333, 0.3922], ["C", 0.8333, 0.6667, 0.3922], ["C", 0.8333, 0.1667, 0.3922], ["Si", 1.0, 0.5, 0.3536], ["Si", 0.1667, 0.8333, 0.3536], ["Si", 0.0, 0.0, 0.3536], ["Si", 0.1667, 0.3333, 0.3536], ["Si", 0.3333, 0.6667, 0.3536], ["Si", 0.3333, 0.1667, 0.3536], ["Si", 0.5, 0.5, 0.3536], ["Si", 0.6667, 0.8333, 0.3536], ["Si", 0.5, 1.0, 0.3536], ["Si", 0.6667, 0.3333, 0.3536], ["Si", 0.8333, 0.6667, 0.3536], ["Si", 0.8333, 0.1667, 0.3536], ["C", 0.1667, 0.6667, 0.3407], ["C", 0.3333, 0.0, 0.3407], ["C", 0.1667, 0.1667, 0.3407], ["C", 0.3333, 0.5, 0.3407], ["C", 0.5, 0.8333, 0.3407], ["C", 0.5, 0.3333, 0.3407], ["C", 0.6667, 0.6667, 0.3407], ["C", 0.8333, 0.0, 0.3407], ["C", 0.6667, 0.1667, 0.3407], ["C", 0.8333, 0.5, 0.3407], ["C", 0.0, 0.8333, 0.3407], ["C", 0.0, 0.3333, 0.3407], ["H", 0.1667, 0.6667, 0.3189], ["H", 0.3333, 0.0, 0.3189], ["H", 0.1667, 0.1667, 0.3189], ["H", 0.3333, 0.5, 0.3189], ["H", 0.5, 0.8333, 0.3189], ["H", 0.5, 0.3333, 0.3189], ["H", 0.6667, 0.6667, 0.3189], ["H", 0.8333, 0.0, 0.3189], ["H", 0.6667, 0.1667, 0.3189], ["H", 0.8333, 0.5, 0.3189], ["H", 0.0, 0.8333, 0.3189], ["H", 0.0, 0.3333, 0.3189], ["Si", 0.9975, 0.5004, 0.9993], ["Si", 0.1593, 0.8276, 0.0006], ["Si", 0.9956, 0.9964, 0.9983], ["Si", 0.1651, 0.3352, 0.9975], ["Si", 0.33, 0.672, 0.9998], ["Si", 0.3362, 0.1662, 0.9988], ["Si", 0.499, 0.5004, 0.9993], ["Si", 0.6627, 0.8298, 0.0002], ["Si", 0.4998, 0.9986, 0.0094], ["Si", 0.6655, 0.3311, 0.9993], ["Si", 0.8293, 0.6644, 0.998], ["Si", 0.8271, 0.1572, 0.9998], ["C", 0.1628, 0.6646, 0.0134], ["C", 0.3304, 0.997, 0.013], ["C", 0.1667, 0.1666, 0.0106], ["C", 0.3312, 0.5019, 0.0114], ["C", 0.4986, 0.8317, 0.0143], ["C", 0.4993, 0.3327, 0.0123], ["C", 0.6649, 0.6649, 0.0126], ["C", 0.8307, 0.9957, 0.013], ["C", 0.6663, 0.1664, 0.0137], ["C", 0.8309, 0.4989, 0.0121], ["C", 0.9957, 0.8312, 0.0124], ["C", 0.9961, 0.3301, 0.0114], ["Si", 0.1651, 0.6653, 0.0514], ["Si", 0.3319, 0.9994, 0.0523], ["Si", 0.1667, 0.1674, 0.0501], ["Si", 0.3323, 0.4999, 0.0505], ["Si", 0.4999, 0.8321, 0.0526], ["Si", 0.4999, 0.334, 0.0508], ["Si", 0.6672, 0.6663, 0.0509], ["Si", 0.8336, 0.999, 0.0511], ["Si", 0.6677, 0.1677, 0.0524], ["Si", 0.8328, 0.5005, 0.0507], ["Si", 0.9981, 0.8321, 0.0508], ["Si", 0.9998, 0.3326, 0.0504], ["C", 0.1667, 0.5, 0.0641], ["C", 0.3333, 0.8333, 0.0641], ["C", 0.1667, 1.0, 0.0641], ["C", 0.3333, 0.3333, 0.0641], ["C", 0.5, 0.6667, 0.0641], ["C", 0.5, 0.1667, 0.0641], ["C", 0.6667, 0.5, 0.0641], ["C", 0.8333, 0.8333, 0.0641], ["C", 0.6667, 1.0, 0.0641], ["C", 0.8333, 0.3333, 0.0641], ["C", 0.0, 0.6667, 0.0641], ["C", 0.0, 0.1667, 0.0641], ["Si", 0.1667, 0.5, 0.1027], ["Si", 0.3333, 0.8333, 0.1027], ["Si", 0.1667, 1.0, 0.1027], ["Si", 0.3333, 0.3333, 0.1027], ["Si", 0.5, 0.6667, 0.1027], ["Si", 0.5, 0.1667, 0.1027], ["Si", 0.6667, 0.5, 0.1027], ["Si", 0.8333, 0.8333, 0.1027], ["Si", 0.6667, 1.0, 0.1027], ["Si", 0.8333, 0.3333, 0.1027], ["Si", 0.0, 0.6667, 0.1027], ["Si", 0.0, 0.1667, 0.1027], ["C", 0.1667, 0.6667, 0.1156], ["C", 0.3333, 0.0, 0.1156], ["C", 0.1667, 0.1667, 0.1156], ["C", 0.3333, 0.5, 0.1156], ["C", 0.5, 0.8333, 0.1156], ["C", 0.5, 0.3333, 0.1156], ["C", 0.6667, 0.6667, 0.1156], ["C", 0.8333, 0.0, 0.1156], ["C", 0.6667, 0.1667, 0.1156], ["C", 0.8333, 0.5, 0.1156], ["C", 0.0, 0.8333, 0.1156], ["C", 0.0, 0.3333, 0.1156], ["Si", 0.1667, 0.6667, 0.1541], ["Si", 0.3333, 0.0, 0.1541], ["Si", 0.1667, 0.1667, 0.1541], ["Si", 0.3333, 0.5, 0.1541], ["Si", 0.5, 0.8333, 0.1541], ["Si", 0.5, 0.3333, 0.1541], ["Si", 0.6667, 0.6667, 0.1541], ["Si", 0.8333, 0.0, 0.1541], ["Si", 0.6667, 0.1667, 0.1541], ["Si", 0.8333, 0.5, 0.1541], ["Si", 0.0, 0.8333, 0.1541], ["Si", 0.0, 0.3333, 0.1541], ["C", 1.0, 0.5, 0.1668], ["C", 0.1667, 0.8333, 0.1668], ["C", 0.0, 0.0, 0.1668], ["C", 0.1667, 0.3333, 0.1668], ["C", 0.3333, 0.6667, 0.1668], ["C", 0.3333, 0.1667, 0.1668], ["C", 0.5, 0.5, 0.1668], ["C", 0.6667, 0.8333, 0.1668], ["C", 0.5, 1.0, 0.1668], ["C", 0.6667, 0.3333, 0.1668], ["C", 0.8333, 0.6667, 0.1668], ["C", 0.8333, 0.1667, 0.1668], ["Si", 1.0, 0.5, 0.2054], ["Si", 0.1667, 0.8333, 0.2054], ["Si", 0.0, 0.0, 0.2054], ["Si", 0.1667, 0.3333, 0.2054], ["Si", 0.3333, 0.6667, 0.2054], ["Si", 0.3333, 0.1667, 0.2054], ["Si", 0.5, 0.5, 0.2054], ["Si", 0.6667, 0.8333, 0.2054], ["Si", 0.5, 1.0, 0.2054], ["Si", 0.6667, 0.3333, 0.2054], ["Si", 0.8333, 0.6667, 0.2054], ["Si", 0.8333, 0.1667, 0.2054], ["C", 0.1667, 0.6667, 0.2183], ["C", 0.3333, 0.0, 0.2183], ["C", 0.1667, 0.1667, 0.2183], ["C", 0.3333, 0.5, 0.2183], ["C", 0.5, 0.8333, 0.2183], ["C", 0.5, 0.3333, 0.2183], ["C", 0.6667, 0.6667, 0.2183], ["C", 0.8333, 0.0, 0.2183], ["C", 0.6667, 0.1667, 0.2183], ["C", 0.8333, 0.5, 0.2183], ["C", 0.0, 0.8333, 0.2183], ["C", 0.0, 0.3333, 0.2183], ["H", 0.1667, 0.6667, 0.2401], ["H", 0.3333, 0.0, 0.2401], ["H", 0.1667, 0.1667, 0.2401], ["H", 0.3333, 0.5, 0.2401], ["H", 0.5, 0.8333, 0.2401], ["H", 0.5, 0.3333, 0.2401], ["H", 0.6667, 0.6667, 0.2401], ["H", 0.8333, 0.0, 0.2401], ["H", 0.6667, 0.1667, 0.2401], ["H", 0.8333, 0.5, 0.2401], ["H", 0.0, 0.8333, 0.2401], ["H", 0.0, 0.3333, 0.2401], ["La", 0.3787, 0.9634, 0.9434], ["Sr", 0.9888, 0.9167, 0.8741], ["O", 0.6524, 0.3643, 0.7775], ["Sr", 0.0939, 0.8032, 0.7418], ["La", 0.5369, 0.1502, 0.6928], ["O", 0.4402, 0.318, 0.7154], ["La", 0.3741, 0.5757, 0.9342], ["O", 0.5246, 0.7511, 0.7237], ["Sr", 0.4049, 0.1701, 0.7577], ["La", 0.0976, 0.5136, 0.8077], ["O", 0.5431, 0.7494, 0.9063], ["O", 0.9229, 0.0731, 0.7084], ["O", 0.4835, 0.4758, 0.5934], ["O", 0.6664, 0.8352, 0.5952], ["O", 0.9235, 0.0961, 0.9079], ["O", 0.3535, 0.935, 0.7234], ["O", 0.5439, 0.9634, 0.6681], ["La", 0.8312, 0.3811, 0.7473], ["O", 0.653, 0.6166, 0.6924], ["La", 0.6806, 0.8519, 0.6846], ["O", 0.8833, 0.4557, 0.8244], ["O", 0.6133, 0.6483, 0.7847], ["O", 0.2638, 0.716, 0.8321], ["O", 0.2252, 0.2198, 0.6468], ["La", 0.269, 0.7244, 0.6908], ["O", 0.8614, 0.873, 0.6519], ["O", 0.52, 0.2906, 0.6484], ["O", 0.4873, 0.0204, 0.9017], ["O", 0.8307, 0.7514, 0.8342], ["La", 0.0285, 0.6904, 0.9305], ["Sr", 0.1802, 0.1573, 0.9357], ["O", 0.8481, 0.7058, 0.9049], ["O", 0.8541, 0.6841, 0.5918], ["O", 0.6232, 0.9636, 0.8484], ["O", 0.9644, 0.3029, 0.6469], ["O", 0.821, 0.1784, 0.5935], ["O", 0.8039, 0.1376, 0.967], ["La", 0.0481, 0.763, 0.6253], ["La", 0.6682, 0.8279, 0.8189], ["O", 0.2291, 0.7121, 0.6436], ["La", 0.4667, 0.8523, 0.6223], ["O", 0.777, 0.3374, 0.69], ["La", 0.4185, 0.4247, 0.6755], ["La", 0.992, 0.3201, 0.6927], ["O", 0.6674, 0.3148, 0.9665], ["O", 0.0525, 0.0024, 0.5921], ["Sr", 0.0794, 0.0244, 0.6801], ["Sr", 0.966, 0.0979, 0.7607], ["O", 0.2287, 0.6629, 0.9104], ["La", 0.399, 0.8027, 0.8768], ["La", 0.7755, 0.3304, 0.6266], ["O", 0.0033, 0.5041, 0.5955], ["La", 0.5828, 0.5711, 0.74], ["O", 0.639, 0.8207, 0.9676], ["La", 0.3695, 0.2262, 0.6118], ["La", 0.6377, 0.4492, 0.9345], ["La", 0.6774, 0.6498, 0.6232], ["Sr", 0.6599, 0.1904, 0.8147], ["La", 0.9396, 0.3102, 0.9383], ["O", 0.2295, 0.4763, 0.6796], ["O", 0.9843, 0.991, 0.9653], ["O", 0.8206, 0.6183, 0.7418], ["O", 0.1904, 0.9493, 0.9144], ["O", 0.3404, 0.7069, 0.9675], ["O", 0.6182, 0.27, 0.8575], ["O", 0.643, 0.3386, 0.5914], ["O", 0.1628, 0.832, 0.9677], ["O", 0.497, 0.033, 0.5927], ["La", 0.8052, 0.5971, 0.7965], ["O", 0.35, 0.1492, 0.9661], ["O", 0.047, 0.5545, 0.7138], ["Sr", 0.3902, 0.1659, 0.8793], ["O", 0.6444, 0.1518, 0.735], ["O", 0.3337, 0.6552, 0.5925], ["O", 0.1633, 0.3442, 0.9637], ["O", 0.1444, 0.0114, 0.7699], ["Sr", 0.7959, 0.5112, 0.8672], ["Sr", 0.7232, 0.1472, 0.8832], ["O", 0.5047, 0.6728, 0.6491], ["O", 0.7372, 0.9944, 0.7852], ["O", 0.2025, 0.0115, 0.8479], ["O", 0.1693, 0.3135, 0.5925], ["O", 0.0016, 0.5085, 0.966], ["O", 0.8239, 0.6607, 0.9644], ["O", 0.9921, 0.3377, 0.7703], ["O", 0.8357, 0.4073, 0.9095], ["La", 0.7871, 0.8714, 0.9327], ["O", 0.8402, 0.5631, 0.6427], ["Sr", 0.9433, 0.0903, 0.6206], ["La", 0.1888, 0.4805, 0.6265], ["La", 0.8623, 0.5942, 0.6897], ["O", 0.0885, 0.8078, 0.6835], ["O", 0.2025, 0.8489, 0.591], ["O", 0.4177, 0.359, 0.9122], ["La", 0.2153, 0.9025, 0.811], ["La", 0.5349, 0.9294, 0.7546], ["O", 0.4369, 0.0119, 0.789], ["O", 0.0556, 0.6734, 0.7846], ["O", 0.5006, 0.5003, 0.9661]]}, "definitions": "The barrier for holes is the channel's valence edge less the insulator's, and that for electrons is the insulator's conduction edge less the channel's. By our own rule, the glass's valence edge passes over one filled level for every 20 anions, which in oxides usually puts it 0.2 to 0.7 eV under the highest, and with nitrogen can put it further. Its conduction edge passes over up to as many empty levels that are spread over fewer than ten atoms.", "run_times": ["r²SCAN and HSE06 on the channel's crystal (8 atoms): 8 s on 16 vCPUs (Intel Xeon).", "melt, quench and vibrations of the glass with PET-MAD, 6 runs (94 atoms): 1,243 to 1,308 s each on 4 vCPUs (AMD EPYC).", "r²SCAN relaxation of the glass in the DFT code, 6 runs (94 atoms): 327 to 1,416 s each on 16 vCPUs (Intel Xeon).", "levels of the glass in the DFT code, once with HSE06 and twice with dielectric-dependent PBE0, 6 runs (94 atoms): 475 to 871 s each on 16 vCPUs (Intel Xeon).", "melt and quench of the insulator on the channel with PET-MAD, 10 runs (267 atoms): 1,314 to 2,033 s each on 16 vCPUs (AMD EPYC).", "r²SCAN relaxation of the stack in the DFT code, 10 runs (363 atoms): 246 to 812 s each on 16 vCPUs (Intel Xeon)."]}